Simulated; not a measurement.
{"formula": "Na2Sr3CeS6", "space_group": "C2/m", "property": "refractive index and optical absorption", "method": {"name": "r²SCAN+rVV10 by independent particles, moved to HSE06's gap, without excitons, local fields, phonons or spin–orbit coupling", "program": "dft", "known_error": "In our tests on 54 crystals with direct gaps over 1.2 eV, it missed the refractive index measured below the gap by 3% on average, while Abbe numbers were about a quarter too high, and absorption near the edge was often only half the measured."}, "notes": ["r²SCAN+rVV10 misplaces the f levels of Ce, so the transitions from or to them are unreliable.", "The onsets share the error of HSE06's gap. In our three tests on gaps that end in an empty f level, HSE06 without spin–orbit coupling lay 0 to 1.1 eV above the measured optical gap.", "The remaining notes are on the crystal's structure and ground state.", "r²SCAN leaves the 4f electron of trivalent Ce at the Fermi level, which can make an insulator a metal. A partly filled 4f shell has several states in r²SCAN, and a calculation can end in one that is up to 0.1 eV per atom above the lowest.", "The gap in r²SCAN+rVV10 is typically 20 to 30% too narrow, by our tests."], "caution": "Some of these results are doubtful; see the notes after them.", "values": {"refractive_index_at_long_wavelengths": 2.2, "electronic_permittivity": 4.86, "refractive_index_at_589_nm": 2.4, "refractive_index_at_589_nm_by_polarisation": {"along b": 2.36, "nearly perpendicular to the bc plane": 2.38, "at 5° from c": 2.44}, "birefringence_at_long_wavelengths": 0.048, "birefringence_at_589_nm": 0.077, "abbe_number": null, "onset_of_direct_absorption_at_1_per_μm_eV": 2.63, "onset_above_band_gap_eV": 0.23, "onset_of_direct_absorption_at_10_per_μm_eV": 2.74, "direct_absorption_at_589_nm_per_μm": 0, "efficiency_of_an_ideal_solar_cell_0.5_μm_thick_by_direct_absorption_percent": 10.0}, "structure": {"cell": {"a": 7.198, "b": 12.453, "c": 7.111, "beta": 109.54}, "sites": [["Na", "4g", 0, 0.1652, 0], ["Sr", "2c", 0, 0, 0.5], ["Sr", "4h", 0, 0.3279, 0.5], ["Ce", "2b", 0, 0.5, 0], ["S", "4i", 0.2668, 0, 0.2374], ["S", "8j", 0.237, 0.3422, 0.237]], "relaxed_in": "r²SCAN+rVV10", "starting_structure": "a calculated one from the Alexandria database"}, "ground_state": {"method": "r²SCAN+rVV10", "program": "dft", "energy_above_hull_meV_per_atom": 26, "magnetic_order": "none"}, "notes_on_the_results": {"notes": ["Every transition is moved up by 1.07 eV, which makes the least direct gap 2.46 eV, as in HSE06. The band gap in HSE06 is 2.40 eV, and without phonons nothing is absorbed between the two.", "The transition across r²SCAN+rVV10's least direct gap, at Γ, is forbidden or nearly so: its Kane energy 2|p|²/m is under 0.01 eV. No transition at that point up to 3.0 eV higher has a mean Kane energy of 1 eV.", "The polarisations' onsets lie close together: their spread, from where one reaches 1 per μm to where all do, is 0.04 eV.", "Up to 9 eV, the mean ε₂, smoothed by 0.1 eV, has peaks of 4.0 at 3.0 eV, 4.0 at 5.6 eV and 6.1 at 7.6 eV.", "The mean index rises by 0.3102 from 656 to 486 nm, for an Abbe number of 4.5, which doesn't count, since the crystal absorbs at or near those wavelengths.", "Sunlight (AM1.5G) offers 7.5 mA/cm² above the band gap of 2.40 eV, of which a film 500 nm thick on a mirror, with no reflection at its front, absorbs 5.2 by direct transitions. With only the radiative loss of a perfect absorber with that gap, a film's efficiency would be 10.0%.", "Spin–orbit coupling, which is left out, narrows the band gap by 0.08 eV, and may move the onsets by as much.", "The remaining notes are on the crystal's structure and ground state.", "Its Ce comes out tetravalent, with no moment, which is doubtful in a compound without N, O, F or Cl: in our tests Ce was trivalent in all 30 such compounds that had a gap and a measured structure, though most of their formulas ask for that. So the real crystal, if it exists, may have moments on Ce, and then a narrower gap or none, whatever the method's usual error."]}, "run_times": {"this_property": ["HSE06 single point with band energies (12 atoms, 4×4×4 k-mesh, bands at 2 k-points): 2.9 min on 16 vCPUs (Intel Xeon).", "r²SCAN+rVV10 single point with independent-particle optics (12 atoms, 4×4×4 k-mesh, 130 bands, k·p interpolation between the k-points): 67 s on 4 vCPUs (Intel Xeon).", "r²SCAN+rVV10 single point with independent-particle optics (12 atoms, 4×4×4 k-mesh, 1 k-point for the optics, 46 empty bands): 48 s on 4 vCPUs (Intel Xeon).", "Together these used 54 vCPU-minutes."]}}